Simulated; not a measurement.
{"formula": "K2BiInS4", "space_group": "P2/m", "property": "orbital make-up of the electronic states", "method": {"name": "r²SCAN+rVV10, with Löwdin's projections of the states", "program": "our DFT code", "known_error": "In our tests on 61 crystals, our DFT code and VASP agreed within 0.05 eV on a centre and 1 point on a share nine times in ten, but another choice of orbitals often changes a share by 10 to 60% of itself, and typically moves a centre by 0.1 eV, or by 0.3 for an early metal's d and 0.7 for a metal's p."}, "notes": ["Our DFT code projects the states on free atoms' orbitals, made orthogonal by Löwdin's method, and our own script averages over energy, so counts and shares are approximate.", "A shell's centre is the mean energy of the middle 80% of its filled states, over all its element's atoms, and its marks are the means around their 10% and 90% points. Its count includes its share of the bonds, so a formally empty shell has one too.", "Energies are from the valence-band top, and states are counted down to −17 eV. A shell may have gaps between its marks, so its centre is a mean and needn't be a level. Weight in a distant band can pull a mark far out, and the centre too.", "The shares of the highest filled and the lowest empty state are means over any states that are degenerate with them. Those within 0.3 eV can differ, since a flatter band nearby can outweigh that state.", "These states are calculated without spin–orbit coupling, which would split Bi 6p and In 5p."], "caution": "Some of these results are doubtful; see the notes after them.", "values": {"filled_shells": {"K 3p": {"electrons_per_atom": 6.0, "centre_eV": -13.34, "lower_mark_eV": -13.7, "upper_mark_eV": -12.8}, "Bi 6s": {"electrons_per_atom": 2.0, "centre_eV": -9.44, "lower_mark_eV": -13.2, "upper_mark_eV": -1.7}, "Bi 6p": {"electrons_per_atom": 2.1, "centre_eV": null, "lower_mark_eV": null, "upper_mark_eV": -2.2}, "In 5s": {"electrons_per_atom": 0.9, "centre_eV": -5.71, "lower_mark_eV": -12.2, "upper_mark_eV": -4.6}, "In 5p": {"electrons_per_atom": 1.5, "centre_eV": null, "lower_mark_eV": null, "upper_mark_eV": -1.9}, "S 3p": {"electrons_per_atom": 4.9, "centre_eV": -1.94, "lower_mark_eV": -4.2, "upper_mark_eV": -0.7}}, "shares_within_0.3_eV_of_the_valence_band_top_percent": {"S 3p": 83, "Bi 6s": 14, "the rest": 3}, "shares_within_0.3_eV_of_the_conduction_band_bottom_percent": {"In 5s": 36, "S 3p": 23, "Bi 6s": 1, "the rest": 40}, "shares_of_the_highest_filled_state_percent": {"S 3p": 83, "Bi 6s": 14, "the rest": 2}, "shares_of_the_lowest_empty_state_percent": {"In 5s": 35, "S 3p": 18, "Bi 6s": 1, "the rest": 46}}, "structure": {"cell": {"a": 6.962, "b": 3.989, "c": 7.642, "beta": 107.45}, "sites": [["K", "1a", 0, 0, 0], ["K", "1e", 0.5, 0.5, 0], ["Bi", "1f", 0, 0.5, 0.5], ["In", "1g", 0.5, 0, 0.5], ["S", "2m", 0.2518, 0, 0.7089], ["S", "2n", 0.2805, 0.5, 0.2994]], "relaxed_in": "r²SCAN+rVV10", "starting_structure": "a calculated one from the Alexandria database"}, "ground_state": {"method": "r²SCAN+rVV10", "program": "our DFT code", "energy_above_hull_meV_per_atom": 22, "magnetic_order": "none"}, "notes_on_the_results": {"notes": ["Part of Bi 6p lies far down, among the s bands, which pull its lower mark down to −11.7 eV, and can pull its centre too, which comes out at −4.06 eV, so neither is given as a value.", "Part of In 5p lies far down, among the s bands, which pull its lower mark down to −12.9 eV, and can pull its centre too, which comes out at −5.96 eV, so neither is given as a value.", "The highest energy at which K 3p holds most of the states is −12.78 eV, with no empty range between that and the next filled states.", "The rest of the states lies in shells that aren't named, such as most elements' outer s, or in no orbital, as between the atoms. At the conduction-band bottom it is so large that the named shells are a poor description. Most metals' empty p shells aren't projected on, so their neighbours' counts and shares take in part of that weight.", "The remaining notes are on the crystal's structure and ground state.", "Spin–orbit coupling narrows the gap in r²SCAN+rVV10 little, if at all. In our tests on such compounds of Pb, Bi or Po, that gap was typically 20 to 30% narrower than HSE06's, which may itself be too wide."]}, "run_times": {"this_property": ["Our DFT code, r²SCAN+rVV10 single point with density of states (8 atoms, 112 k-points, 1,008-point k-mesh for the density of states): 31 s on 16 vCPUs (Intel Xeon)."]}}